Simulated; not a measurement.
{"formula": "HfZrAuC", "space_group": "R3m", "property": "Mössbauer parameters", "of": {"nucleus": "197Au"}, "method": {"name": "r²SCAN", "program": "dft", "known_error": "Those of linear gold(I) were 11 to 38% too small, and those of square-planar gold(III) up to 1.9 mm/s off, most of all where the measured one is near zero. These runs use the DFT code's usual PAW data, as the ground state did."}, "notes": ["The hyperfine field rests on the calculated magnetic order, leaves out its orbital and dipolar parts, which can be as large, and isn't given as a value. It has hardly been tested at this nucleus, and may be several times off.", "Spin–orbit coupling is left out, which can move the gradients at and beside Hf and Au. In our tests it moved some heavy elements' by next to nothing, and Bi's in Bi₂Se₃ by over half.", "The gradients are those of the magnetic state, whose order, uneven filling of the orbitals or slight distortion can give a site a gradient or an asymmetry that the structure's symmetry forbids.", "The line was fitted to shifts from −1.47 to +2.45 mm/s, so one outside that range may be further off.", "The remaining notes are on the crystal's structure and ground state.", "r²SCAN can give a metal moments that are too large, or that the real one lacks, and can choose the wrong order."], "values": {"sites": {"Au": {"isomer_shift_mm_per_s": null, "quadrupole_splitting_mm_per_s": -3.51, "Vzz_1e21_V_per_m2": -33.1, "asymmetry": 0, "Vzz_axis": "along c", "contact_hyperfine_field_T": null}}}, "structure": {"cell": {"a": 3.301, "c": 21.258}, "sites": [["Hf", "3a", 0, 0, 0], ["Zr", "3a", 0, 0, 0.2133], ["Au", "3a", 0, 0, 0.4384], ["C", "3a", 0, 0, 0.61]], "relaxed_in": "r²SCAN", "starting_structure": "a calculated one from the Alexandria database"}, "ground_state": {"method": "r²SCAN", "program": "dft", "energy_above_hull_meV_per_atom": 104, "magnetic_order": "ferromagnetic"}, "notes_on_the_results": {"notes": ["The parameters are for atoms at rest. Velocities are for the γ ray of 77.3 keV. The splitting has the sign of eQVzz, for the ground level's tabulated quadrupole moment Q of +547 mb (Stone, IAEA, INDC(NDS)-0833, 2021).", "At Au the isomer shift comes out as +5.89 mm/s.", "At Au the calculation gives a contact hyperfine field of −12.0 T, counted as positive along the crystal's net spin moment.", "By Löwdin's projections in the DFT code, Au's d orbitals hold 9.60 electrons, and dxy + dx²−y² − (dxz + dyz)/2 − dz² is +0.07, with z along the axis of Vzz. These counts move charge from anions to cations, so they compare only between sites with like neighbours, and to about 0.03 electron. A positive imbalance makes Vzz more positive, but uneven p orbitals, which aren't counted, often outweigh it.", "The isomer shift is against a source in Pt, from the density at the nucleus by a straight line that is fitted to the measured shifts of 12 sites. It misses those by nearly a fifth of their range, so the shift isn't given as a value."]}, "run_times": {"this_property": ["r²SCAN single point with electric field gradients (4 atoms, 17,150 k-points, spin-polarised): 3.5 min on 16 vCPUs (Intel Xeon).", "r²SCAN single point with electric field gradients on a coarser k-mesh as a check (4 atoms, 6,250 k-points, spin-polarised): 5.4 min on 4 vCPUs (Intel Xeon).", "r²SCAN single point (4 atoms, 3,200 k-points, spin-polarised): 23 s on 16 vCPUs (AMD EPYC).", "Together these used 84 vCPU-minutes."]}}